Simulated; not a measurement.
{"formula": "CrPt", "space_group": "P4/mmm", "property": "relaxed structure and formation energy", "method": {"name": "r²SCAN", "program": "our DFT code", "known_error": "On magnetic metals in our tests, it missed measured formation enthalpies by 0.08 eV per atom and volumes by 2% on average. Its competing phases and elements may have used any of our builds. Put on one zero, their energies agreed within 0.13 meV per atom in nine of ten, but about one magnetic run in fifty ended in another state."}, "notes": ["The values with spin–orbit coupling rest on a further run, with no atom moved and the spins started along c. All the others leave it out. In our tests on six compounds, our DFT code and VASP differed by 0.01 eV per atom on average in the coupling's effect on the formation energy.", "In our tests the cohesive energies of 22 transition metals missed by 0.4 eV per atom on average, and a compound carries its elements' errors in proportion.", "The states at the Fermi level are averaged over about 0.1 eV.", "The formation energy is relative to antiferromagnetic bcc Cr and fcc Pt.", "r²SCAN puts the magnetic metals Cr, Fe and Co too low in energy beside many of their compounds, so one that has been made can seem unstable, most of all where that element is among its competing phases. In our tests, the formation energies of CoSb, Co₂P, Zr₂Co, HfCo₂, FeGe, FeSi and Cr₃Si lay about 0.1 to 0.2 eV per atom above measured ones, but those of Pt's alloys with Cr or Fe (CrPt₃, FePt, FePt₃ and Fe₃Pt) lay about as far below.", "r²SCAN can give a metal moments that are too large, or that the real one lacks, and can choose the wrong order.", "r²SCAN's large moments on Cr made several metals' volumes over 5% too large in our tests."], "caution": "Some of these results are doubtful; see the notes after them.", "structure": {"cell": {"a": 2.739, "c": 3.808}, "sites": [["Cr", "1a", 0, 0, 0], ["Pt", "1d", 0.5, 0.5, 0.5]], "relaxed_in": "r²SCAN", "before_relaxation": {"source": "a calculated one from the Materials Project", "space_group": "P4/mmm", "cell": {"a": 2.944, "c": 3.439}, "sites": [["Cr", "1a", 0, 0, 0], ["Pt", "1d", 0.5, 0.5, 0.5]]}}, "values": {"formation_energy_eV_per_atom": -0.477, "energy_above_hull_meV_per_atom": 0, "cohesive_energy_eV_per_atom": 5.06, "band_gap_eV": 0.0, "states_at_fermi_level_per_eV_per_atom": 0.55, "unenhanced_sommerfeld_coefficient_mJ_per_K2_per_mol_of_atoms": 1.3, "density_g_per_cm3": 14.36, "volume_Å3_per_atom": 14.29, "magnetic_order": "antiferromagnetic", "kind_of_order_is_decided_in_this_method": true, "net_moment_μB_per_formula_unit": 0.0, "formation_energy_with_spin_orbit_eV_per_atom": -0.467, "band_gap_with_spin_orbit_eV": 0.0, "states_at_fermi_level_with_spin_orbit_per_eV_per_atom": 0.54, "dimensions_of_bonding": 3, "is_polar": false, "nearest_neighbours_Å": {"Cr–Pt": 2.72}, "neighbours": {"Cr": "8 Pt at 2.72 Å and 4 Cr at 2.74 Å [cuboctahedron]", "Pt": "8 Cr at 2.72 Å and 4 Pt at 2.74 Å [cuboctahedron]"}, "lowest_mixture_of_other_formulas": [{"formula": "Cr2Pt3", "space_group": "I4/mmm", "share_of_atoms": 0.833, "formation_energy_eV_per_atom": -0.437, "structure_is_from": "our own calculations"}, {"formula": "Cr", "share_of_atoms": 0.167}], "energy_above_that_mixture_meV_per_atom": -113}, "notes_on_the_results": {"notes": ["DFT reaches this structure both by itself and after a learned potential has taken the relaxation's first steps. No distortion of lower symmetry was looked for, except any that an order of spins or orbitals brings, so the crystal may be unstable against one.", "The hull is built from a list of measured and predicted phases of these elements, in the same method. Most of those were relaxed by a learned potential and then loosely by DFT, which in a few left the potential's cell as it was. Where a further search of such a phase's structure and magnetic order ended lower and lowers the hull, that result counts.", "Learned potentials relaxed some other structures of this formula and put them higher, and DFT didn't calculate them, so one may still be lower."]}, "run_times": {"relaxation_and_ground_state": ["Our DFT code, r²SCAN single point, 25 runs (spin-polarised): from 3 s (2 atoms, 360 k-points) to 12 s (4 atoms, 1,458 k-points, light settings) on 4 vCPUs (AMD EPYC), summing to 3.1 min.", "Our DFT code, r²SCAN relaxation, 9 runs (spin-polarised): from 6 s (2 atoms, 1,134 k-points, 4 steps) to 26 s (2 atoms, 3,388 k-points, 7 steps) on 4 vCPUs (AMD EPYC), summing to 2.0 min.", "Our DFT code, r²SCAN relaxation, 5 runs (spin-polarised): from 10 s (4 atoms, 640 k-points, 8 steps) to 16 s (4 atoms, 3,328 k-points, 6 steps) on 16 vCPUs (AMD EPYC), summing to 63 s.", "Our DFT code, r²SCAN single point with band energies (4 atoms, 3,456 k-points, bands at 333 k-points, spin-polarised): 12 s on 16 vCPUs (AMD EPYC).", "Our DFT code, r²SCAN single point with density of states (4 atoms, 2,662 k-points, spin-polarised): 18 s on 4 vCPUs (AMD EPYC).", "Our DFT code, r²SCAN+SOC single point with density of states (4 atoms, 2,662 k-points): 55 s on 16 vCPUs (AMD EPYC).", "Together these used 56 vCPU-minutes."]}}